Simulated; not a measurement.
{"formula": "Al2GeSe", "space_group": "I-42d", "property": "point defect", "of": {"defect": "Al vacancy"}, "method": {"name": "HSE06 supercell at one k-point, with the atoms held where r²SCAN left them after a search in PBEsol, and corrected for its size", "program": "VASP 6.6.1, with our DFT code for the band gap and the permittivities, and pydefect 0.10.1 for the correction", "known_error": "This sort of defect wasn't checked systematically, but donors' levels deeper than 0.1 eV were 0.3 eV from measured ones on average, and anion vacancies' 0.5 eV."}, "notes": ["Charges from +1 to −3 were calculated, in a supercell of 48 atoms whose images lie 10.7 Å apart. There, at one mean-value k-point, away from Γ, VASP relaxed 25 defect structures with PBEsol, and then, with r²SCAN, the best at each charge that the defect held. A relaxation stops, often at its first step in the second functional, once it is predicted to gain under 4 meV more in the first or 8 meV in the second, and that gain is counted. One that runs out of steps may have up to 50 meV left. The size correction (after Kumagai and Oba) uses a static permittivity of 12.1 to 12.4 by axis.", "The remaining notes are on the crystal's structure and ground state.", "The gap in r²SCAN is typically 20 to 30% too narrow, by our tests."], "caution": "Some of these results are doubtful; see the notes after them.", "structure": {"cell": {"a": 5.723, "c": 11.576}, "sites": [["Al", "8d", 0.2317, 0.25, 0.125], ["Ge", "4a", 0, 0, 0], ["Se", "4b", 0, 0, 0.5]], "relaxed_in": "r²SCAN", "starting_structure": "a calculated one from the Alexandria database"}, "values": {"host_band_gap_eV": 1.81, "stable_charges": [1, -1, -2], "further_charges_may_be_stable": true, "transition_levels": [{"charges": "+1/-1", "above_valence_band_eV": 0.72, "below_conduction_band_eV": 1.1}, {"charges": "-1/-2", "above_valence_band_eV": 1.56, "below_conduction_band_eV": 0.25}]}, "ground_state": {"method": "r²SCAN", "program": "our DFT code", "energy_above_hull_meV_per_atom": 13, "magnetic_order": "none"}, "notes_on_the_results": {"notes": ["VASP then ran HSE06 on five of the defect's structures and on the perfect cell, with the atoms held. Those are the states that were stable in r²SCAN or might become so, and the hybrid hasn't tested any other charge. The valence-band top is the perfect cell's highest level, moved by r²SCAN's step from its k-point to the true top, and the gap of 1.8 eV is HSE06's by our DFT code.", "As the Fermi level rises through the gap, the defect's charge goes from +1 to −1, then −2. (+1/−1) lies 0.72 eV above the valence-band top and 1.10 eV below the conduction-band bottom. It takes more than one electron at once, but there the charge 0 lies 0.02 eV higher, so near that a negative U isn't shown. (−1/−2) lies 1.56 eV above the valence-band top and 0.25 eV below the conduction-band bottom.", "Counting from the valence-band top, the study from r²SCAN's energies, in the same gap, has (+1/0) at 0.65 eV; (0/−1) at 0.73 eV; (−1/−2) at 1.50 eV.", "At a charge of −2, with one unpaired electron and 54% of the atoms' spin on two Ge, its 2 nearest Ge (at first 2.43 Å away) move about 0.45 Å inwards, and its 2 nearest Se (at first 2.55 Å away) move about 0.05 Å outwards. At a charge of −1, its 2 nearest Ge (at first 2.43 Å away) move about 0.45 Å inwards, and its 2 nearest Se (at first 2.55 Å away) move by under 0.05 Å on average, and two Ge have formed a bond of 2.85 Å. At a charge of +1, its 2 nearest Ge (at first 2.43 Å away) move about 0.55 Å outwards, and its 2 nearest Se (at first 2.55 Å away) move about 0.05 Å inwards.", "At a charge of −1 or above, the vacancy's holes can bond the anions around it in many ways. So further starting structures brought those anions together, or moved one towards the empty site. The most promising new structures, if any, were also relaxed in r²SCAN, and count where it finds them clearly lower. A still lower one isn't ruled out. That near the conduction-band bottom, and at so high a charge, (−1/−2) may not lie in the gap at all, given the error of the correction for the cell's size."]}, "run_times": {"this_property": ["Our DFT code, r²SCAN single point (8 atoms, 75 k-points): 6 s on 4 vCPUs (AMD EPYC).", "Our DFT code, HSE06 single point with band energies (8 atoms, 75 k-points, bands at 6 k-points): 67 s on 16 vCPUs (AMD EPYC).", "Our DFT code, r²SCAN single point with band energies (8 atoms, 5×5×5 k-mesh, bands at 4 k-points): 7 s on 4 vCPUs (AMD EPYC).", "Our DFT code, r²SCAN DFPT Γ-point phonons, permittivity and Born charges with their ground state (8 atoms, 75 k-points, further k-points of its own for the field's response): 32 s on 16 vCPUs (AMD EPYC).", "pydefect, finite-size charge corrections, 32 runs: 2 to 3 s each on 4 vCPUs, summing to 74 s.", "Its runs, timed or not, include those on the perfect crystal, and the semilocal search for the defect's structures."]}}